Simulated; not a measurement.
{"formula": "CaMg3(CO3)4", "space_group": "R32", "property": "electric field gradients and quadrupole couplings", "method": {"name": "r²SCAN", "program": "dft", "known_error": "In our tests on 74 crystals, 83 quadrupole couplings of various elements lay typically 10% from the measured ones, and within 25% four times in five, though small ones can be far off."}, "notes": ["The gradients are for atoms at rest. Vzz is the tensor's principal value of largest size. A coupling is the size of eQVzz/h, for the isotope's tabulated quadrupole moment Q (Stone, IAEA, INDC(NDS)-0833, 2021). A site's number counts its element's sites in the structure's order.", "The remaining notes are on the crystal's structure and ground state.", "The gap in r²SCAN is typically 20 to 30% too narrow, by our tests."], "caution": "Some of these results are doubtful; see the notes after them.", "structure": {"cell": {"a": 9.506, "c": 7.773}, "sites": [["Ca", "3a", 0, 0, 0], ["Mg", "9d", 0.5439, 0, 0], ["C", "3b", 0, 0, 0.5], ["C", "9e", 0.4553, 0, 0.5], ["O", "9e", 0.5909, 0, 0.5], ["O", "9e", 0.8649, 0, 0.5], ["O", "18f", 0.0106, 0.2088, 0.1826]], "relaxed_in": "r²SCAN", "starting_structure": "a measured one from the Crystallography Open Database"}, "values": {"sites": {"Ca": {"Vzz_1e21_V_per_m2": -1.85, "asymmetry": 0.0, "isotope": "43Ca", "quadrupole_coupling_size_MHz": 1.82, "highest_NQR_line_MHz": 0.391}, "Mg": {"Vzz_1e21_V_per_m2": -0.33, "asymmetry": 0.87, "Vzz_axis": "at 46° to its shortest bond (to O)", "isotope": "25Mg", "quadrupole_coupling_size_MHz": 1.59, "highest_NQR_line_MHz": 0.43}, "C1": {"Vzz_1e21_V_per_m2": 3.24, "asymmetry": 0.0}, "C2": {"Vzz_1e21_V_per_m2": 3.16, "asymmetry": 0.05}, "O1": {"Vzz_1e21_V_per_m2": 12.4, "asymmetry": 0.89, "isotope": "17O", "quadrupole_coupling_size_MHz": 7.66, "highest_NQR_line_MHz": 2.06}, "O2": {"Vzz_1e21_V_per_m2": -12.9, "asymmetry": 1.0, "isotope": "17O", "quadrupole_coupling_size_MHz": 7.96, "highest_NQR_line_MHz": 2.11}, "O3": {"Vzz_1e21_V_per_m2": 12.5, "asymmetry": 0.93, "isotope": "17O", "quadrupole_coupling_size_MHz": 7.71, "highest_NQR_line_MHz": 2.06}}}, "ground_state": {"method": "r²SCAN", "program": "dft", "energy_above_hull_meV_per_atom": 5, "magnetic_order": "none"}, "notes_on_the_results": {"notes": ["Where the asymmetry is near 1, Vzz's sign and axis say little."]}, "run_times": {"this_property": ["r²SCAN single point with electric field gradients (20 atoms, 6×6×6 k-mesh): 13 s on 4 vCPUs (AMD EPYC)."]}}